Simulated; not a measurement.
{"formula": "Ba3In2O6", "space_group": "I4/mmm", "property": "point defect", "of": {"defect": "Tb on In's site"}, "method": {"name": "HSE06 supercell at one k-point, with the atoms held where r²SCAN left them after a search in PBEsol, and corrected for its size, with the 4f electrons of Tb held in the core, as many as Tb³⁺ has", "program": "VASP 6.6.1, with our DFT code for the band gap and the permittivities, and pydefect 0.10.1 for the correction", "known_error": "This sort of defect wasn't checked systematically, but donors' levels deeper than 0.1 eV were 0.3 eV from measured ones on average, and anion vacancies' 0.5 eV; any level at which the 4f shell of Tb gains or loses an electron is missing, and so is any charge that needs one."}, "notes": ["Charges from +2 to −2 were calculated, in a supercell of 99 atoms whose images lie 12.6 Å apart. There, at one mean-value k-point, away from Γ, VASP relaxed 15 defect structures with PBEsol, and then, with r²SCAN, the best at each charge that the defect held. A relaxation stops, often at its first step in the second functional, once it is predicted to gain under 4 meV more in the first or 8 meV in the second, and that gain is counted. One that runs out of steps may have up to 50 meV left. The size correction (after Kumagai and Oba) uses a static permittivity of 17 to 25 by axis.", "The 4f electrons of Tb are held in the core, so any band edge, level or trapping that they would bring is left out.", "An electron that might trap itself beside it wasn't sought. Only the nearest neighbours are listed, so longer bonds may be left out.", "The remaining notes are on the crystal's structure and ground state.", "The gap of an oxide of Zn, Cd, In or tetravalent Sn in r²SCAN is often half the real one."], "caution": "Some of these results are doubtful; see the notes after them.", "structure": {"cell": {"a": 4.203, "c": 21.653}, "sites": [["Ba", "2a", 0, 0, 0], ["Ba", "4e", 0, 0, 0.1831], ["In", "4e", 0, 0, 0.3977], ["O", "4e", 0, 0, 0.3016], ["O", "8g", 0, 0.5, 0.084]], "relaxed_in": "r²SCAN", "starting_structure": "a measured one from the Crystallography Open Database"}, "values": {"host_band_gap_eV": 2.1, "stable_charges": [0], "further_charges_may_be_stable": true, "transition_levels": []}, "ground_state": {"method": "r²SCAN", "program": "our DFT code", "energy_above_hull_meV_per_atom": 0, "magnetic_order": "none"}, "notes_on_the_results": {"notes": ["VASP then ran HSE06 on two of the defect's structures and on the perfect cell, with the atoms held. Those are the states that were stable in r²SCAN or might become so, and the hybrid hasn't tested any other charge. The valence-band top is the perfect cell's highest level, moved by r²SCAN's step from its k-point to the true top, and the gap of 2.1 eV is HSE06's by our DFT code.", "The study in r²SCAN has these doubts. A hole traps itself beside it by 0.27 eV, and in the perfect crystal by 0.18 eV, so the defect hardly binds it, and the energy and levels at a charge of +1 aren't counted. The hybrid ran only on its structures, so a level beside a charge of +1 isn't settled here either.", "The defect is neutral at every Fermi level, with no level found in the gap. No positive state was found to be stable in the gap (though the crossing (+1/0) lies only 0.06 eV inside the valence band). No negative state was found to be stable in the gap.", "Counting from the valence-band top, the study from r²SCAN's energies, in the same gap, has (+1/0) at 0.27 eV. That study's energy at a charge of +1 isn't plain r²SCAN's, whose self-interaction tends to spread a carrier. The trapped hole's energy is taken from its orbital, as calculated in the same structure without that carrier. Not all of that study's levels are settled.", "At a charge of 0, it has 5 O at 2.10 to 2.21 Å, where In had 5 O at 2.08 to 2.14 Å."]}, "run_times": {"this_property": ["Our DFT code, r²SCAN single point (11 atoms, 64 k-points): 6 s on 4 vCPUs (AMD EPYC).", "Our DFT code, HSE06 single point with band energies (11 atoms, 147 k-points, bands at 2 k-points): 84 s on 16 vCPUs (AMD EPYC).", "Our DFT code, r²SCAN single point with band energies (11 atoms, 147 k-points, bands at 4 k-points): 22 s on 4 vCPUs (Intel Xeon).", "Our DFT code, r²SCAN DFPT Γ-point phonons, permittivity and Born charges with their ground state (11 atoms, 100 k-points, further k-points of its own for the field's response): 35 s on 16 vCPUs (AMD EPYC).", "pydefect, finite-size charge corrections, 20 runs: 2 to 6 s each on 4 vCPUs, summing to 50 s.", "Its runs, timed or not, include those on the perfect crystal, and the semilocal search for the defect's structures."]}}